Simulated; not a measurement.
{"formula": "Pt3AlO8", "space_group": "R-3m", "property": "relaxed structure and formation energy", "method": {"name": "r²SCAN+rVV10", "program": "our DFT code", "known_error": "On layered crystals in our tests, it missed measured formation enthalpies by 0.08 eV per atom and volumes by 1.9% on average. Its competing phases and elements may have used any of our builds. Put on one zero, their energies agreed within 0.13 meV per atom in nine of ten, but about one magnetic run in fifty ended in another state."}, "notes": ["A learned potential took the relaxation's first steps, and DFT finished it. No distortion of lower symmetry was looked for, except any that an order of spins or orbitals brings, so the crystal may be unstable against one.", "The values with spin–orbit coupling rest on a further run, with no atom moved and the spins started along c. All the others leave it out. In our tests on six compounds, our DFT code and VASP differed by 0.01 eV per atom on average in the coupling's effect on the formation energy.", "The hull is built from a list of measured and predicted phases of these elements, in the same method. Most of those were relaxed by a learned potential and then loosely by DFT, which in a few left the potential's cell as it was.", "In our tests the cohesive energies of 22 transition metals missed by 0.4 eV per atom on average, and a compound carries its elements' errors in proportion.", "The states at the Fermi level are averaged over about 0.1 eV.", "A label such as O1 counts that element's sites, in the structure's order.", "The formation energy is relative to fcc Pt, fcc Al and O₂ molecules.", "Our list of phases has no other structure of this formula, so none was compared.", "Without a U, r²SCAN+rVV10 can turn an insulating oxide or halide with moments into a metal.", "r²SCAN+rVV10 can give a metal moments that are too large, or that the real one lacks, and can choose the wrong order."], "caution": "Some of these results are doubtful; see the notes after them.", "values": {"formation_energy_eV_per_atom": -1.047, "energy_above_hull_meV_per_atom": 162, "cohesive_energy_eV_per_atom": 4.79, "band_gap_eV": 0.0, "states_at_fermi_level_per_eV_per_atom": 0.32, "unenhanced_sommerfeld_coefficient_mJ_per_K2_per_mol_of_atoms": 0.75, "density_g_per_cm3": 8.99, "volume_Å3_per_atom": 11.4, "magnetic_order": "ferromagnetic", "kind_of_order_is_decided_in_this_method": false, "net_moment_μB_per_formula_unit": 1.0, "formation_energy_with_spin_orbit_eV_per_atom": -1.072, "band_gap_with_spin_orbit_eV": 0.0, "states_at_fermi_level_with_spin_orbit_per_eV_per_atom": 0.41, "dimensions_of_bonding": 2, "is_polar": false, "nearest_neighbours_Å": {"Al–O": 1.94, "Pt–O": 2.0}, "neighbours": {"Pt": "6 O (2 at 2.00 and 4 at 2.01 Å) [PtO₆ octahedron, angles 78 to 102°]", "Al": "6 O at 1.94 Å [AlO₆ octahedron, angles 81 to 99°]", "O1": "3 Pt at 2.00 Å", "O2": "1 Al at 1.94 Å and 2 Pt at 2.01 Å"}, "shortest_distances_of_other_pairs_Å": {"Pt–Pt": 3.04, "Pt–Al": 3.04}, "lowest_mixture_of_other_formulas": [{"formula": "PtO2", "space_group": "Pnnm", "share_of_atoms": 0.75, "formation_energy_eV_per_atom": -0.671, "structure_is_from": "the Materials Project"}, {"formula": "Al2O3", "space_group": "R-3c", "share_of_atoms": 0.208, "formation_energy_eV_per_atom": -3.369, "structure_is_from": "the Materials Project"}, {"formula": "O2", "space_group": "C2/m", "share_of_atoms": 0.042, "formation_energy_eV_per_atom": -0.068, "structure_is_from": "the Materials Project"}], "energy_above_that_mixture_meV_per_atom": 162}, "structure": {"cell": {"a": 6.08, "c": 12.816}, "sites": [["Pt", "9d", 0.5, 0, 0.5], ["Al", "3b", 0, 0, 0.5], ["O", "6c", 0, 0, 0.242], ["O", "18h", 0.1619, 0.8381, 0.5723]], "relaxed_in": "r²SCAN+rVV10", "before_relaxation": {"source": "a calculated one from the Alexandria database", "space_group": "R-3m", "cell": {"a": 6.163, "c": 14.658}, "sites": [["Pt", "9d", 0.5, 0, 0.5], ["Al", "3b", 0, 0, 0.5], ["O", "6c", 0, 0, 0.2339], ["O", "18h", 0.1616, 0.8384, 0.5643]]}}, "notes_on_the_results": {"notes": ["Through its 6 O, Pt shares edges with 4 Pt and 2 Al. Through its 6 O, Al shares edges with 6 Pt.", "The strongest bonds, judged by their lengths, form layers, and the shortest contact between those is O–O at 2.93 Å.", "The magnetic order is undecided, since a rougher run with opposed spins, which are slight within the atomic spheres, ended near or below parallel spins and wasn't followed up.", "Its Fermi level lies about 0.2 eV below a gap of about 2.0 eV, with 1 hole between them for every 12 atoms."]}, "run_times": {"relaxation_and_ground_state": ["The learned potential PET-MAD, first guess at the structure, which DFT may not use (12 atoms): 12 s on 4 vCPUs (AMD EPYC).", "Our DFT code, r²SCAN+rVV10 single point, 5 runs (12 atoms): from 7 s (175 k-points, light settings) to 25 s (6×6×6 k-mesh, spin-polarised, light settings) on 4 vCPUs, summing to 79 s.", "Our DFT code, r²SCAN+rVV10 single point, 5 runs (spin-polarised, light settings): from 6 s (12 atoms, 175 k-points) to 17 s (24 atoms, 108 k-points) on 16 vCPUs (AMD EPYC), summing to 55 s.", "Our DFT code, r²SCAN+rVV10 relaxation, 4 runs (12 atoms): from 10 s (676 k-points, 2 steps) to 14 s (7×7×7 k-mesh, spin-polarised, 8 steps) on 16 vCPUs (AMD EPYC), summing to 46 s.", "Our DFT code, r²SCAN+rVV10 single point with band energies, 2 runs (12 atoms, 676 k-points, spin-polarised): 12 s (bands at 17 k-points) and 17 s (bands at 189 k-points) on 16 vCPUs.", "Our DFT code, r²SCAN+rVV10 single point with density of states (12 atoms, 175 k-points, 1,400-point k-mesh for the density of states, spin-polarised): 10 s on 16 vCPUs (AMD EPYC).", "Our DFT code, r²SCAN+rVV10+SOC single point with density of states (12 atoms, 175 k-points, 1,400-point k-mesh for the density of states): 23 s on 16 vCPUs (AMD EPYC).", "Together these used 50 vCPU-minutes."]}}